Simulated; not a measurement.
{"film": "organosilicate glass (SiCOH) with CH₂ as a quarter of its bridges", "guest": "Al", "method": "Plane-wave PAW DFT in our DFT code, at Γ, in fixed periodic cells with one added atom of the guest. Many starts were proposed by a learned potential, and r²SCAN found every structure here, with a cutoff of 330 eV, coarse grids and a held total spin. Energies are single points at those structures, with a free spin and the program's search for lower electronic states, in r²SCAN, r²SCAN+rVV10 and PBEsol at 570 eV, and in HSE06 and DD-PBE0 at 510 eV. (The cutoffs are smooth, and the program's warnings quote their upper ends, 10% higher.) Another method may prefer another site, spin or path than r²SCAN's. DD-PBE0 is PBE0 with 1/ε∞ of exact exchange, here 0.44. A full shell with a wide gap was tested for a magnetic state only in r²SCAN. There is no spin–orbit coupling, and no thermal or zero-point term. A cell's highest filled and lowest empty Kohn–Sham levels are given where they lie at the guest, shifted for its images, which can put them outside the gap.", "cells": "The film is modelled by 5 periodic cells, with no surface, which were chosen from 12 for a low energy and a wide gap. Each was built from chosen groups, with no dangling bond, by Wooten, Winer and Weaire's bond switching on our own rough springs, at a chosen 1.75 g/cm³, so its chemistry is assumed, and a deposited film has more defects. The learned potential PET-MAD-S 1.6 then relaxed each, with or without a brief anneal, and kept whichever of 50 or more local disturbances lowered it, and r²SCAN+rVV10 relaxed it to zero stress. This record uses 3 of them.", "check_against_measurements": "We found no measured energy of solution or charge level to check these against. Ten ions' bonds in silica, two silicate glasses and As₂Se₃ were a mean of 3.7% from those in X-ray absorption, and mostly too long, which missed our mark of 3%. The measured ions have compensating charges nearby, which these lack, and six are in a glass of another composition.", "known_errors": "Cells scatter by a median 0.14 eV, and in 10 trials another seed's first search moved the stablest energy by a mean of 0.15 eV (each about 6% of a typical one), and at worst by 0.65 eV. In cells four times as large, 9 energies at charge +1 moved by a mean of 0.02 eV (about 1%), 16 at +2 by 0.10 eV (2%), and 10 at higher charges by 0.25 eV (5%), and at worst by 0.53 eV. About a tenth of charged sites have a potential that is centred away from the guest, and can be further off. VASP's r²SCAN, at the same structures, differed from 21 energies of solution by a mean of 0.04 eV (1.5%). A search twice as hard found a site over 0.1 eV lower for 16 of 81 charges, and ended that much higher for 3. Real films have rarer and deeper sites, and other defects, than a few small cells do, and their density may differ.", "film_alone": {"atoms_in_a_cell": {"Si": 32, "C": 16, "O": 48, "H": 32}, "density_g_per_cm3": 1.85, "r²SCAN_permittivity_at_Γ_as_a_median_of_three_cells": {"static": 3.51, "optical": 2.25}, "gap_at_Γ_eV": {"r²SCAN": 5.6, "r²SCAN+rVV10": 5.43, "PBEsol": 5.04, "HSE06": 6.34, "DD-PBE0": 8.67}}, "definitions": "An energy of solution is that of moving one atom from its own crystal (fcc Al, relaxed in each semilocal method on a dense mesh), or from the vacuum, to the lowest site found in a cell. Any electrons go to or from the middle of that method's gap. A real contact sets another Fermi level, and each eV higher adds the charge × 1 eV, so a negative energy needn't mean that the metal dissolves. A charge is the whole cell's, and needn't be the guest's oxidation state. Its images are corrected by Kumagai and Oba's scheme. Charges from 0 to +3 were tried. A learned potential relaxed over 100 starts in a cell, in its voids and its bonds, and at each charge r²SCAN relaxed the lowest few and some others. The guest replaces no atom, so a slow reaction with the film could end lower. A charge has values only if r²SCAN leaves no loose electron, hole or spin in the film in at least half of the cells, though the film's own bonds may take up or give a pair of electrons. A level under 0 or over the gap lies in a band. Two of the film's atoms count as bonded up to 0.33 Å over their covalent radii's sum, unless both are Si, Ge, B or P and they share two or more N, O or C neighbours. A bond is listed as broken or made only if their distance also changes by over 0.5 Å, and a metal's contacts with metals, Si or Ge aren't listed.", "stablest_charge_at_mid-gap": {"r²SCAN": "+1", "r²SCAN+rVV10": "+1", "PBEsol": "+1", "HSE06": "+1", "DD-PBE0": "+1"}, "its_mean_energy_of_solution_eV": {"from_its_crystal": {"r²SCAN": 0.95, "r²SCAN+rVV10": 0.81, "PBEsol": 1.1}, "from_the_free_atom": {"r²SCAN": -2.63, "r²SCAN+rVV10": -2.92, "PBEsol": -2.7, "HSE06": -2.56, "DD-PBE0": -2.84}}, "references'_moments_μB": {"the_free_atom": 1.0}, "mean_charge_levels_over_the_valence_edge_eV": {"r²SCAN": {"+3/+1": 0.23, "+1/0": 3.87}, "r²SCAN+rVV10": {"+3/+1": 0.24, "+1/0": 3.84}, "PBEsol": {"+3/+1": 0.17, "+1/0": 3.72}, "HSE06": {"+3/+1": 0.85, "+1/0": 4.53}, "DD-PBE0": {"+3/+1": 2.16, "+1/0": 5.91}}, "methods_agree_on": {"the_stablest_charge": true, "the_sign_from_its_crystal": true, "the_sign_from_the_free_atom": true}, "by_charge": {"0": {"mean_from_its_crystal_eV": {"r²SCAN": 2.03, "r²SCAN+rVV10": 1.94, "PBEsol": 2.31}, "mean_from_the_free_atom_eV": {"r²SCAN": -1.56, "r²SCAN+rVV10": -1.8, "PBEsol": -1.5, "HSE06": -1.2, "DD-PBE0": -1.26}, "r²SCAN_lowest_sites": {"cell 1": {"film's_bonds_changed": {"broken": {"C–H": 1}}, "neighbours_Å": "H 1.60, C 2.04, O 2.08", "guest's_Bader_charge_e": 1.65, "cell's_moment_μB": 1.0, "guest's_Hirshfeld_moment_μB": 0.66, "highest_filled_level": {"over_the_film's_valence_edge_eV": 3.01, "share_on_the_guest": 0.57}, "lowest_empty_level": {"over_the_film's_valence_edge_eV": 5.13, "share_on_the_guest": 0.44}, "atoms_within_3.6_Å_of_the_guest_xyz": "H 0.27 1.51 0.46; C -1.49 0.00 -1.40; O -0.68 -0.50 1.90; H -1.36 -0.90 -2.00; Si -1.18 1.47 -2.48; O 0.43 1.84 -2.52; O -3.03 0.29 0.96; Si -2.34 -0.59 2.12; Si -3.16 -0.01 -0.65; O 1.81 -0.41 2.65; O 3.11 0.85 0.72; Si 0.33 -0.32 3.28"}, "cell 2": {"from_its_crystal_eV": 1.95, "film's_bonds_changed": {"broken": {"C–H": 1}}, "neighbours_Å": "H 1.61, O 2.01, C 2.02", "guest's_Bader_charge_e": 1.63, "cell's_moment_μB": 1.0, "guest's_Hirshfeld_moment_μB": 0.65, "highest_filled_level": {"over_the_film's_valence_edge_eV": 2.82, "share_on_the_guest": 0.53}, "lowest_empty_level": {"over_the_film's_valence_edge_eV": 4.91, "share_on_the_guest": 0.44}, "atoms_within_3.6_Å_of_the_guest_xyz": "H -0.25 1.04 1.20; O 1.97 -0.33 0.14; C -0.09 -1.93 0.61; H -0.42 -2.58 -0.21; Si 1.73 -1.94 0.80; H 0.75 0.82 -2.90; H -2.90 -0.86 0.87; Si -1.19 -2.13 2.07; Si 3.21 0.73 -0.17; O 2.56 2.21 -0.04; H -2.51 -0.11 2.41; C -2.74 -1.07 1.94"}, "cell 3": {"film's_bonds_changed": {"broken": {"C–H": 1}}, "neighbours_Å": "H 1.61, C 2.02, O 2.04", "guest's_Bader_charge_e": 1.62, "cell's_moment_μB": 1.0, "guest's_Hirshfeld_moment_μB": 0.66, "highest_filled_level": {"over_the_film's_valence_edge_eV": 2.85, "share_on_the_guest": 0.53}, "lowest_empty_level": {"over_the_film's_valence_edge_eV": 4.98, "share_on_the_guest": 0.44}, "atoms_within_3.6_Å_of_the_guest_xyz": "H -0.55 -0.71 1.33; C 0.80 1.85 0.19; O 1.97 -0.53 0.09; H 0.76 2.42 -0.73; Si 2.45 1.10 0.45; H 1.21 -1.36 -2.06; H -1.73 2.35 -0.65; Si 0.42 2.87 1.64; H -2.89 1.62 0.44; Si 2.75 -1.83 0.84; O 0.11 1.90 2.91; H 1.35 -1.84 2.77"}}}, "+1": {"mean_from_its_crystal_eV": {"r²SCAN": 0.95, "r²SCAN+rVV10": 0.81, "PBEsol": 1.1}, "mean_from_the_free_atom_eV": {"r²SCAN": -2.63, "r²SCAN+rVV10": -2.92, "PBEsol": -2.7, "HSE06": -2.56, "DD-PBE0": -2.84}, "r²SCAN_lowest_sites": {"cell 1": {"charge_correction_in_that_eV": 0.43, "film's_bonds_changed": {"broken": {"C–H": 1}}, "guest's_Bader_charge_e": 2.43, "cell's_moment_μB": 0, "atoms_within_3.6_Å_of_the_guest_xyz": "H -1.16 -0.86 -0.60; O -0.72 1.21 1.27; C 1.16 1.10 -1.17; O 0.75 -1.46 1.22; H 2.06 0.50 -1.38; O 1.75 1.09 2.18; H 1.30 -2.14 -1.67; Si 0.24 1.32 2.70; Si 0.42 1.28 -2.87; Si -2.41 1.51 1.42; Si 0.18 -1.58 2.83; O -2.97 1.33 -0.09; Si 1.89 2.69 -0.47; Si 1.82 -2.72 0.65; O -0.21 -0.10 3.36; O -0.13 -0.16 -3.43; C 1.41 -3.09 -1.12; O 0.99 3.38 0.73"}, "cell 2": {"from_its_crystal_eV": 0.96, "charge_correction_in_that_eV": 0.45, "film's_bonds_changed": {"broken": {"C–H": 1}}, "guest's_Bader_charge_e": 2.43, "cell's_moment_μB": 0}, "cell 3": {"charge_correction_in_that_eV": 0.47, "film's_bonds_changed": {"broken": {"C–H": 1}}, "neighbours_Å": "H 1.57, O 1.88, C 1.93, O 2.00", "guest's_Bader_charge_e": 2.42, "cell's_moment_μB": 0, "atoms_within_3.6_Å_of_the_guest_xyz": "H -1.33 0.02 0.84; O 1.22 1.11 0.90; C 0.01 -0.28 -1.91; O 1.21 -1.30 0.92; H -1.04 -0.58 -2.07; Si 2.01 -0.12 1.80; Si 1.10 -1.75 -2.26; H -0.91 2.86 0.99; O 1.11 -2.87 -1.07; Si 1.68 -2.88 0.42; Si 1.51 2.77 1.33; Si 0.36 0.86 -3.35"}}}, "+2": {"mean_from_its_crystal_eV": {"r²SCAN": 4.24, "r²SCAN+rVV10": 3.99, "PBEsol": 4.18}, "mean_from_the_free_atom_eV": {"r²SCAN": 0.65, "r²SCAN+rVV10": 0.25, "PBEsol": 0.37, "HSE06": 0.5, "DD-PBE0": 0.06}, "r²SCAN_lowest_sites": {"cell 1": {"charge_correction_in_that_eV": 1.8, "film's_bonds_changed": "none", "neighbours_Å": "O 1.95, O 1.96, O 1.97, O 2.07", "guest's_Bader_charge_e": 1.86, "cell's_moment_μB": 1.0, "guest's_Hirshfeld_moment_μB": 0.61, "highest_filled_level": {"over_the_film's_valence_edge_eV": -0.14, "share_on_the_guest": 0.6}, "lowest_empty_level": {"over_the_film's_valence_edge_eV": 2.25, "share_on_the_guest": 0.5}}, "cell 2": {"from_its_crystal_eV": 4.6, "charge_correction_in_that_eV": 1.82, "film's_bonds_changed": "none", "neighbours_Å": "O 1.85, O 1.90, O 1.90", "guest's_Bader_charge_e": 1.85, "cell's_moment_μB": 1.0, "guest's_Hirshfeld_moment_μB": 0.6, "highest_filled_level": {"over_the_film's_valence_edge_eV": -1.05, "share_on_the_guest": 0.53}, "lowest_empty_level": {"over_the_film's_valence_edge_eV": 1.28, "share_on_the_guest": 0.48}}, "cell 3": {"charge_correction_in_that_eV": 1.82, "film's_bonds_changed": "none", "neighbours_Å": "O 1.86, O 1.90, O 1.98, O 2.12", "guest's_Bader_charge_e": 1.84, "cell's_moment_μB": 1.0, "guest's_Hirshfeld_moment_μB": 0.7, "highest_filled_level": {"over_the_film's_valence_edge_eV": -0.78, "share_on_the_guest": 0.65}, "lowest_empty_level": {"over_the_film's_valence_edge_eV": 1.71, "share_on_the_guest": 0.56}}}}, "+3": {"mean_from_its_crystal_eV": {"r²SCAN": 6.09, "r²SCAN+rVV10": 5.77, "PBEsol": 5.8}, "mean_from_the_free_atom_eV": {"r²SCAN": 2.5, "r²SCAN+rVV10": 2.03, "PBEsol": 1.99, "HSE06": 2.09, "DD-PBE0": 1.51}, "r²SCAN_lowest_sites": {"cell 2": {"from_its_crystal_eV": 6.44, "charge_correction_in_that_eV": 3.92, "film's_bonds_changed": "none", "neighbours_Å": "O 1.81, O 1.82, O 1.88, O 1.90, O 1.96", "guest's_Bader_charge_e": 2.59, "cell's_moment_μB": 0, "atoms_within_3.6_Å_of_the_guest_xyz": "O -1.63 0.69 -0.41; O -0.40 -1.77 -0.17; O -0.50 0.61 1.70; O 0.86 0.63 -1.57; O 1.79 -0.78 0.12; Si -2.12 0.97 1.19; Si 2.43 0.41 -0.93; Si 1.16 -2.39 0.02; Si -2.47 -0.06 -1.73; O -1.26 -0.14 -2.80; O 2.70 1.70 -0.04; Si 0.16 0.52 -3.17; Si -1.93 -2.66 -0.42; Si 0.48 0.64 3.25; H 1.57 2.26 1.92; O -2.80 -1.50 -1.11; O -3.11 -0.17 1.62; O 1.18 -0.82 3.26"}}}}, "run_times": ["the guest's starting places, by geometry alone, 3 runs: 11 s each on 4 vCPUs (AMD EPYC).", "relaxations with a learned potential, and not DFT, 24 runs (129 atoms): 4 to 26 s each on one shared H100.", "relaxations at each charge, in r²SCAN at the searches' cutoff, in our DFT code, 3 runs (129 atoms): 1,143 to 1,360 s each on 8 vCPUs (AMD EPYC).", "single points in r²SCAN, then r²SCAN+rVV10, then PBEsol, with the search for lower states, in our DFT code, 15 runs (128 to 129 atoms): 62 to 317 s each on 8 vCPUs (AMD EPYC, Intel Xeon).", "single points in HSE06, then DD-PBE0, with the search for lower states, in our DFT code, 15 runs (128 to 129 atoms): 13 to 33 s each on one H200.", "relaxations of the film with the guest taken out, in r²SCAN at the searches' cutoff, in our DFT code, 3 runs (128 atoms): 470 to 533 s each on 4 vCPUs (AMD EPYC).", "relaxations at each charge, in r²SCAN at the searches' cutoff, in our DFT code (129 atoms): 464 s on 4 vCPUs (AMD EPYC).", "the free atom in r²SCAN, in our DFT code (1 atoms): 227 s on 8 vCPUs (AMD EPYC).", "the free atom in r²SCAN+rVV10, in our DFT code (1 atoms): 298 s on 8 vCPUs (AMD EPYC).", "the free atom in PBEsol, in our DFT code (1 atoms): 52 s on 8 vCPUs (AMD EPYC).", "the free atom in HSE06, in our DFT code (1 atoms): 107 s on 8 vCPUs (AMD EPYC).", "the free atom in DD-PBE0, in our DFT code (1 atoms): 129 s on 8 vCPUs (AMD EPYC).", "the guest's own crystal, relaxed in r²SCAN, in our DFT code (1 atoms): 9 s on 8 vCPUs (AMD EPYC).", "the guest's own crystal, relaxed in r²SCAN+rVV10, in our DFT code (1 atoms): 8 s on 8 vCPUs (AMD EPYC).", "the guest's own crystal, relaxed in PBEsol, in our DFT code (1 atoms): 6 s on 8 vCPUs (AMD EPYC)."]}